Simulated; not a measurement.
{"formula": "ZrTi5Al3", "space_group": "P6_3/mcm", "property": "a calculation that gave no result", "of": {"calculation": "magnetocrystalline anisotropy", "settings": {"functional": "r2SCAN", "self-consistent": false}}, "method": {"name": "magnetocrystalline anisotropy, for the crystal as relaxed in r²SCAN", "program": "dft"}, "caution": "The crystal's structure or ground state is in some doubt; see the notes after the results.", "structure": {"cell": {"a": 7.973, "c": 5.638}, "sites": [["Zr", "2b", 0, 0, 0], ["Ti", "4d", "1/3", "2/3", 0], ["Ti", "6g", 0.3378, 0, 0.25], ["Al", "6g", 0.6644, 0, 0.25]], "relaxed_in": "r²SCAN", "starting_structure": "a calculated one from the Alexandria database"}, "ground_state": {"method": "r²SCAN", "program": "dft", "energy_above_hull_meV_per_atom": 34, "magnetic_order": "antiferromagnetic"}, "notes_on_the_results": {"notes": ["The anisotropy is not settled, since the spins' response to spin–orbit coupling could not be solved.", "The remaining notes are on the crystal's structure and ground state.", "DFT often gives a metal weak moments that the real one lacks, so this one's may not be real."]}, "run_times": {"this_calculation": ["r²SCAN single point with force-theorem magnetic anisotropy, stopped by an error (18 atoms, 175 k-points, spin-polarised): 71 s on 16 vCPUs (AMD EPYC)."]}}